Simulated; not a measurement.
{"formula": "MoP", "space_group": "I4_1md", "property": "relaxed structure and formation energy", "method": {"name": "r²SCAN", "program": "dft", "known_error": "On compounds other than oxides and halides in our tests, it missed measured formation enthalpies by 0.06 eV per atom and volumes by 1.6% on average. Its competing phases and elements may have used any of our builds. Put on one zero, their energies agreed within 0.13 meV per atom in nine of ten, but about one magnetic run in fifty ended in another state."}, "notes": ["A learned potential took the relaxation's first steps, and DFT finished it. No distortion of lower symmetry was looked for, except any that an order of spins or orbitals brings, so the crystal may be unstable against one.", "The hull is built from a list of measured and predicted phases of these elements, in the same method. Most of those were relaxed by a learned potential and then loosely by DFT, which in a few left the potential's cell as it was.", "In our tests the cohesive energies of 22 transition metals missed by 0.4 eV per atom on average, and a compound carries its elements' errors in proportion.", "The states at the Fermi level are averaged over about 0.1 eV.", "The formation energy is relative to bcc Mo and black P (measured enthalpies usually start from red P or else from white P, which lies higher)."], "values": {"formation_energy_eV_per_atom": -0.663, "energy_above_hull_meV_per_atom": 46, "cohesive_energy_eV_per_atom": 5.17, "band_gap_eV": 0.0, "states_at_fermi_level_per_eV_per_atom": 0.59, "unenhanced_sommerfeld_coefficient_mJ_per_K2_per_mol_of_atoms": 1.4, "density_g_per_cm3": 7.29, "volume_Å3_per_atom": 14.45, "magnetic_order": "none", "dimensions_of_bonding": 3, "is_polar": true, "nearest_neighbours_Å": {"Mo–P": 2.45}, "neighbours": {"Mo": "6 P (4 at 2.45 and 2 at 2.47 Å) and 8 Mo (4 at 3.21 and 4 at 3.23 Å) [MoP₆ trigonal prism]", "P": "6 Mo (4 at 2.45 and 2 at 2.47 Å)"}, "lowest_mixture_of_other_formulas": [{"formula": "Mo4P3", "space_group": "Pnma", "share_of_atoms": 0.583, "formation_energy_eV_per_atom": -0.586, "structure_is_from": "the Materials Project"}, {"formula": "Mo2P3", "space_group": "P-6m2", "share_of_atoms": 0.417, "formation_energy_eV_per_atom": -0.609, "structure_is_from": "OQMD"}], "energy_above_that_mixture_meV_per_atom": -68}, "measured": ["Measured on MoP (P-6m2): Sommerfeld coefficient 1.19 mJ/(K² mol of atoms) (from the heat capacity, on a single crystal).", "Measured on MoP (P-6m2): band gap 0 eV (a metal, no gap).", "Measured on MoP (hexagonal, P-6m2): density 7.34 g/cm³ (298 K).", "Measured on MoP (P-6m2): density 7.271 g/cm³ (X-ray).", "Measured on MoP (P-6m2): density 7.5 g/cm³.", "Measured on MoP (P-6m2): volume 14.35 Å³/atom (diffraction)."], "structure": {"cell": {"a": 3.211, "c": 11.209}, "sites": [["Mo", "4a", 0, 0, 0], ["P", "4a", 0, 0, 0.4178]], "relaxed_in": "r²SCAN", "before_relaxation": {"source": "a calculated one from the Alexandria database", "space_group": "I4_1md", "cell": {"a": 3.222, "c": 11.263}, "sites": [["Mo", "4a", 0, 0, 0], ["P", "4a", 0, 0, 0.4176]]}}, "notes_on_the_results": {"notes": ["Through its 6 P, Mo shares faces with 2 Mo, edges with 6 Mo, and corners with 12 Mo (Mo–P–Mo 135 to 136°).", "The crystal lies 46 meV per atom above another structure of this formula, a measured one (COD 1539074) in space group P-6m2. That structure has a formation energy of −0.709 eV per atom and 14.4 Å³ per atom, and is listed with 2 atoms in its primitive cell. On its own mesh of k-points, that structure's gap is zero in r²SCAN.", "No lower state came from starting with parallel or opposed spins."]}, "run_times": {"relaxation_and_ground_state": ["The learned potential PET-MAD, first guess at the structure, which DFT may not use (4 atoms): 18 s on 4 vCPUs (AMD EPYC).", "r²SCAN single point, 7 runs: from 5 s (4 atoms, 512 k-points, light settings) to 12 s (8 atoms, 256 k-points, spin-polarised, light settings) on 4 vCPUs (AMD EPYC), summing to 52 s.", "r²SCAN single point (16 atoms, 128 k-points, spin-polarised, light settings): 10 s on 16 vCPUs (AMD EPYC).", "r²SCAN relaxation (4 atoms, 800 k-points, 4 steps): 8 s on 4 vCPUs (AMD EPYC).", "r²SCAN relaxation (4 atoms, 3,888 k-points, 5 steps): 11 s on 16 vCPUs (AMD EPYC).", "r²SCAN single point with band energies (4 atoms, 800 k-points, bands at 313 k-points): 12 s on 4 vCPUs (AMD EPYC).", "Together these used 12 vCPU-minutes."]}}